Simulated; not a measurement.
{"formula": "Cu4Ag3", "space_group": "C2/m", "property": "optical response and colour of a metal", "method": {"name": "r²SCAN", "program": "dft", "known_error": "In our tests on 21 metals, its reflectance near 633 nm missed the measured one by 4 percentage points in the median, but by 19 to 28 in copper, TiN and AuAl₂, and in an earlier test by 38 in VN."}, "notes": ["The spectrum is that of independent particles, without local fields or spin–orbit coupling. The free electrons' damping isn't calculated, but taken as 0.1 eV. The transitions between bands are smeared by 0.1 eV, and their lifetimes, which would smooth peaks and dips, are left out.", "A reflectance is a flat surface's at normal incidence, and the colour is that of its mirror reflection in daylight. They and ε are means over polarisations. The film is free-standing and has that mean ε, and the sunlight is AM1.5G. The sphere is far smaller than the wavelength, and a value for a range is a mean over photon energy.", "r²SCAN puts the filled d bands of Cu and Ag too high, so any transitions from them begin too low, in a true metal by some tenths of an eV.", "The lowest plasmon is taken as the first energy at which ε₁ rises through zero with an ε₂ under 2, or under 5 if that zero is sharp."], "structure": {"cell": {"a": 9.474, "b": 2.813, "c": 7.353, "beta": 92.39}, "sites": [["Cu", "4i", 0.1449, 0, 0.4605], ["Cu", "4i", 0.4609, 0, 0.3078], ["Ag", "2a", 0, 0, 0], ["Ag", "4i", 0.2651, 0, 0.824]], "relaxed_in": "r²SCAN", "starting_structure": "a calculated one from the Open Quantum Materials Database"}, "values": {"unscreened_plasma_energy_of_free_electrons_eV": 8.27, "least_unscreened_plasma_energy_over_polarisations_eV": 8.14, "polarisation_of_plasmon_and_onset": "none, as they are those of the mean ε", "lowest_plasmon_eV": null, "interband_onset_eV": null, "reflectance_percent": {"450 nm": 60, "550 nm": 70, "633 nm": 82, "650 nm": 84}, "permittivity_at_633_nm": {"ε1": -12, "ε2": 5.2}, "interband_ε2": {"0.5 eV": 33, "0.75 eV": 13, "1 eV": 8.1, "1.25 eV": 3.9, "1.5 eV": 2.1, "2 eV": 4.6, "3 eV": 5.5, "5 eV": 4.3}, "plasmonic_quality_−ε1/ε2_at_633_nm": 2.4, "colour_CIELAB": {"L*": 88, "a*": 3, "b*": 10, "C*": 10}, "sunlight_absorbed_by_an_opaque_piece_percent": 17, "daylight_through_a_10_nm_film_percent": 46, "width_of_hyperbolic_range_eV": 0.0, "absorption_of_a_small_sphere_in_water_um2_per_um3": {"400 to 700 nm": 30, "700 to 1350 nm": 0.96}, "mean_interband_ε2_from_800_to_2500_nm": 9.4}, "ground_state": {"method": "r²SCAN", "program": "dft", "energy_above_hull_meV_per_atom": 80, "magnetic_order": "none"}, "notes_on_the_results": {"notes": ["The free electrons' plasma energy is 8.27 eV (8.4 at 7° from a, 8.3 along b and 8.1 nearly perpendicular to the ab plane). The mean ε₁ first rises through zero at 7.49 eV, but with an ε₂ of 2.4 that is too damped to count as a plasmon. With such a loss a zero counts only if its width is under a fifth of its energy, and this one's width is more than that energy. The mean ε has no plasmon up to 23 eV.", "Up to 8 eV, the mean ε₂ of the transitions between bands has a local peak of 6.1 at 2.5 eV. It is already over 1 at 0.3 eV, the lowest energy that is looked at, so no onset is given.", "At 633 nm, depending on the polarisation, the reflectance runs from 78 to 85%, a contrast of 8 points by the unrounded values.", "The absorption of a small sphere of it in water has no strong, clear peak between 0.5 and 5 eV, but rises to 97 μm² per μm³ by 5 eV. The sphere's plasmon needs ε₁ near −3.5 and a small ε₂.", "From 7.40 eV to 7.73 eV, ε₁ is negative for one polarisation and positive for another. But to count as hyperbolic it has to be larger in size than ε₂ in both, and no such range is 0.05 eV wide. Within that stretch it comes nearest at 7.54 eV, where ε is −0.11 + 2.4i at 3° from a and 0.10 + 2.3i nearly perpendicular to the ab plane."]}, "run_times": {"this_property": ["r²SCAN single point with independent-particle optics (7 atoms, 600 k-points, 300-point k-mesh for the optics, 100 bands, k·p interpolation between the k-points): 2.9 min on 4 vCPUs (Intel Xeon)."]}}